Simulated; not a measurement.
{"material": "amorphous Zr₂Al₂O₇", "defect": "interstitial F", "method": "These results are calculated by density functional theory, in the hybrid HSE06 unless a key names another functional. The film is modelled by 6 periodic cells, with no surface, which were chosen from 8 for a low energy and a wide gap. First the learned potential PET-MAD-S 1.6 quenched them from the melt at about 60 K/ps, with springs to keep hot anions from pairing. r²SCAN then aged each by keeping whichever of over 100 local disturbances lowered it, and r²SCAN+rVV10 relaxed it to zero stress. Plain r²SCAN then relaxed its atoms once more. Each site is a random hollow of a cell. The film only relaxes about the defect, and isn't melted or annealed with it, so an impurity that was there during growth may be bonded otherwise. The search can move the defect by a bond or more, and to another place at each charge. Our plane-wave PAW DFT code relaxed each charge at fixed volume and spin, first in r²SCAN (500 eV) from distorted starts and from the neighbouring charges' structures, and then in HSE06 (450 eV) from the best of those, at Γ. Spin–orbit coupling and zero-point motion are left out. Charged cells have Kumagai and Oba's correction, and vertical levels that of Gake et al., both in our own code, with the film's dielectric constants from perturbation theory in r²SCAN, at Γ in one to three of its cells.", "known_error": "In our tests, mostly on vacancies, H and main-group guests in oxides and nitrides, a site's thermodynamic level in HSE06 moved by 0.05 eV in VASP at the same structures (root mean square), by 0.2 in a cell four times as large, and by 0.2 with 60% more starts, which moved a mean of six sites by 0.1. Most hardly moved, and a few by 1 eV or more. Those starts moved HSE06's vertical levels by 0.4 eV, and formation energies in both HSE06 and r²SCAN by 0.2, apart from two sites in Si₃N₄. Where we compared them, HSE06's gaps of such cells lay from about 1.5 eV under measured ones (SiO₂ and AlN) to about 1 over (Nb₂O₅), so whether a level near an edge is in a real film's gap isn't settled.", "check_against_measurements": "In HSE06, eleven vertical levels in amorphous oxides were 0.9 eV from measured absorption, photoemission and detrapping energies (root mean square), which misses our bar of 0.6, though an absorption also has the attraction that these leave out. The error in a change was 1.2 eV, against 2.1 for predicting none. HSE06's thermodynamic levels in two silicate glasses failed against redox potentials in melts: under 80% of pairs were in order, and changes were worse than predicting none. A melt compensates each charge and these cells don't, and the errors follow the defect's charge, by about 1 eV for each unit.", "definitions": "A level is the Fermi level at which two relaxed charges are equal in energy, whatever barrier lies between them. A vertical level keeps the atoms of its first charge, and has no attraction between electron and hole. Each method's edges are its own highest filled and lowest empty levels of the same cell with nothing added. They can be tail states, and they and the film's own traps can lie on the miscoordinated atoms that a fast quench leaves. U is the level at which a charge gains an electron less that at which it loses one. It is given only at sites where every carrier is on or beside the defect, so its mean needn't be the difference of the mean levels. A carrier counts as spread if under about half of it lies in a sphere of 15 atoms' volume. So small a cell can't hold a shallow, hydrogen-like state. A state with no unpaired electron is spin-restricted. Each method has its own state of each charge, which is the lowest that it found, except that one with a spread carrier has to be 0.7 eV lower to count, and one with a carrier trapped elsewhere 0.5 eV. Charges that weren't tried can be lower, as the film itself can trap further carriers. A bond is any contact within 0.45 Å of the covalent radii's sum that no third atom bridges at over 80°. Formation energies have the Fermi level at the method's own valence edge, and exchange atoms with F₂ molecules. They leave out what the glass itself gained, where undoing the defect shows a gain. An atom's spin or share is that in its Voronoi cell.", "charges_tried": ["0", "−1"], "site": "2 of 6", "place_angstrom": [0.94, 5.59, 9.06], "the_host_cells_atoms_by_number_of_bonds_in_r2scan": {"Al": {"4": 7, "5": 10, "6": 3}, "O": {"2": 1, "3": 44, "4": 24, "5": 1}, "Zr": {"5": 1, "6": 4, "7": 10, "8": 5}}, "structure_before_relaxing_made_from_the_r2scan_host": {"lattice_angstrom": [[10.906, -0.056, -0.169], [-0.057, 10.584, 0.031], [-0.17, 0.031, 10.558]], "positions_angstrom": {"Al1": [3.55, 3.93, 9.39], "Al2": [6.1, 5.06, 1.66], "Al3": [6.37, 8.73, 8.16], "Al4": [2.34, 6.41, 5.36], "Al5": [7.37, 2.56, -0.12], "Al6": [3.26, 8.27, 7.89], "Al7": [9.19, 10.02, 7.3], "Al8": [7.34, 7.09, 10.39], "Al9": [6.21, 3.18, 7.43], "Al10": [3.85, 9.82, 2.45], "Al11": [1.69, 1.82, 9.35], "Al12": [5.55, 7.2, 3.31], "Al13": [10.15, 10.46, 10.35], "Al14": [8.52, 5.2, 7.94], "Al15": [10.39, 1.71, 5.35], "Al16": [9.75, 10.48, 2.83], "Al17": [2.32, 9.44, 0.17], "Al18": [3.51, 9.02, 5.2], "Al19": [0.51, 7.87, 9.12], "Al20": [1.7, 11.08, 6.83], "O21": [8.63, 7.05, 11.61], "O22": [9.28, 9.27, 5.56], "O23": [7.06, 4.76, 7.01], "O24": [3.32, 0.02, 4.25], "O25": [10.43, 8.75, 7.73], "O26": [4.67, 5.93, 2.3], "O27": [8.99, 6.41, 6.73], "O28": [6.18, 1.02, -0.25], "O29": [7.41, 1.8, 1.68], "O30": [6.36, 7.21, 7.3], "O31": [5.49, 0.22, 2.3], "O32": [6.04, 6.27, 0.26], "O33": [1.94, 3.55, 8.69], "O34": [9.99, 4.17, 8.03], "O35": [9.24, 3.93, 2.27], "O36": [2.39, 9.46, 6.8], "O37": [4.09, 9.04, 0.71], "O38": [6.7, 1.2, 4.71], "O39": [6.93, 7.88, 4.49], "O40": [4.21, 8.38, 3.57], "O41": [0.64, 4.02, 0.69], "O42": [9.15, 10.62, 1.08], "O43": [0.5, 9.16, -0.08], "O44": [4.7, 9.33, 8.39], "O45": [0.96, 0.86, 5.25], "O46": [6.14, 3.69, 0.49], "O47": [4.06, 6.75, 8.67], "O48": [0.84, 3.34, 3.15], "O49": [7.54, 2.78, 8.6], "O50": [1.65, 8.02, 4.74], "O51": [10.92, 3.38, 5.59], "O52": [9.26, 1.2, 6.61], "O53": [9.32, 6.59, 4.29], "O54": [0.67, 1.4, 7.9], "O55": [0.88, 6.72, 7.64], "O56": [3.35, 5.02, 0.09], "O57": [2.49, 0.24, 9.57], "O58": [-0.05, 6.53, 10.08], "O59": [3.41, 3.38, 2.35], "O60": [6.54, 8.3, 1.95], "O61": [11.32, 0.77, 2.28], "O62": [11.07, 1.51, 10.19], "O63": [7.11, 5.95, 2.95], "O64": [2.27, 8.2, 9.41], "O65": [4.89, 4.11, 8.3], "O66": [5.38, 5.88, 4.95], "O67": [2.07, 9.42, 2.02], "O68": [2.35, 6.92, 1.37], "O69": [2.64, 5.55, 3.83], "O70": [3.66, 2.33, 10.12], "O71": [8.97, 2.99, 10.47], "O72": [9.2, 0.17, 8.93], "O73": [9.46, 1.5, 3.8], "O74": [3.62, 7.45, 6.23], "O75": [7.02, 8.71, 9.83], "O76": [3.27, 2.56, 4.76], "O77": [5.43, 3.31, 5.74], "O78": [3.28, 1.29, 7.22], "O79": [8.42, 4.11, 4.71], "O80": [0.2, 5.95, 2.46], "O81": [8.19, 5.76, 9.53], "O82": [10.3, 8.76, 2.85], "O83": [5.84, 3.52, 2.98], "O84": [8.05, 9.89, 3.18], "O85": [5.15, 9.82, 5.7], "O86": [5.7, 1.45, 7.48], "O87": [7.44, 9.72, 7.21], "O88": [2.92, 5.02, 6.4], "O89": [0.59, 5.84, 5.43], "O90": [3.26, 0.96, 1.84], "Zr91": [4.24, 4.26, 4.19], "Zr92": [4.08, 6.97, 0.2], "Zr93": [8.42, 7.77, 2.87], "Zr94": [4.92, 5.83, 7.11], "Zr95": [7.63, 2.58, 3.56], "Zr96": [2.12, 1.52, 3.42], "Zr97": [1.18, 7.86, 2.78], "Zr98": [10.49, 2.47, 1.46], "Zr99": [7.51, 5.91, 5.24], "Zr100": [4.69, 1.32, 5.65], "Zr101": [6.97, 10.15, 1.22], "Zr102": [7.13, 9.82, 5.18], "Zr103": [10.48, 7.59, 5.98], "Zr104": [9.57, 2.16, 8.51], "Zr105": [4.47, 0.68, 8.89], "Zr106": [0.96, 4.65, 7.22], "Zr107": [4.93, 2.12, 1.46], "Zr108": [10.36, 4.63, 3.93], "Zr109": [2.13, 4.92, 1.82], "Zr110": [9.77, 5.38, 10.95], "F111": [0.94, 5.59, 9.06]}}, "gap_in_hse06_ev": 5.45, "gap_in_r2scan_ev": 4.21, "levels": [{"charges": "0/−1", "above_valence_edge_in_hse06_ev": 0.95, "below_conduction_edge_in_hse06_ev": 4.49, "above_valence_edge_in_r2scan_ev": 0.32, "notes_on_hse06": ["Here the spin changes on the atoms beside the F, and hardly on the F itself."]}], "vertical_levels": [{"from_charge": "0", "to_charge": "−1", "above_valence_edge_in_hse06_ev": 3.16, "below_conduction_edge_in_hse06_ev": 2.29}], "states_in_hse06": [{"charge": "0", "unpaired_electrons": 1, "carriers": "on or beside the defect", "lowest_of_the_charges_tried_at_fermi_levels": "below 0.95 eV", "formation_energy_in_hse06_ev": -0.58, "formation_energy_in_r2scan_ev": -0.93, "bonds_of_the_added_F": "Zr at 1.94 Å", "atoms_with_most_spin": [{"atom": "O55", "spin": 0.74, "from_the_added_atom_angstrom": 2.1, "bonds": "Al at 2.00, Al at 2.01, Zr at 2.23 Å"}, {"atom": "O36", "spin": 0.14, "from_the_added_atom_angstrom": 4.4, "bonds": "Al at 1.75, Al at 1.85, Al at 1.99 Å"}], "other_minima": [{"uncorrected_energy_over_this_in_hse06_ev": -0.26, "unpaired_electrons": 1, "carriers": "some trapped elsewhere in the film"}], "unpaired_electrons_tried_in_either_method": [1], "starts": {"HSE06": 3, "r²SCAN": 20}, "largest_force_ev_per_angstrom": 0.019, "relaxed_positions_of_atoms_that_moved_over_0.15_angstrom": {"Al1": [3.65, 3.87, 9.5], "Al4": [2.23, 6.39, 5.46], "Al11": [1.55, 1.71, 9.22], "Al15": [10.34, 1.56, 5.29], "Al17": [2.38, 9.56, 0.27], "Al18": [3.68, 9.04, 5.24], "Al19": [0.56, 8.14, 9.14], "Al20": [1.76, 11.08, 6.67], "O28": [6.31, 0.9, -0.29], "O33": [2.14, 3.3, 8.76], "O34": [9.97, 4.04, 7.87], "O43": [0.57, 9.37, -0.1], "O45": [0.94, 0.75, 5.12], "O50": [1.33, 7.87, 4.77], "O51": [10.95, 3.21, 5.39], "O54": [0.71, 1.49, 7.67], "O55": [1.36, 7.51, 7.41], "O58": [-0.15, 6.82, 10.01], "O62": [10.99, 1.57, 10.06], "O64": [2.33, 8.3, 9.53], "O70": [4.03, 2.33, 10.21], "O89": [0.53, 5.7, 5.77], "Zr104": [9.39, 2.18, 8.48], "Zr106": [1.13, 4.12, 7.11], "Zr110": [9.85, 5.55, 10.89], "F111": [1.25, 5.61, 8.36]}}, {"charge": "−1", "unpaired_electrons": 0, "lowest_of_the_charges_tried_at_fermi_levels": "above 0.95 eV", "formation_energy_in_hse06_ev": 0.38, "formation_energy_in_r2scan_ev": -0.6, "correction_included_in_hse06_ev": 0.03, "bonds_of_the_added_F": "Al at 1.75, Zr at 2.09 Å", "other_minima": [{"uncorrected_energy_over_this_in_hse06_ev": 0.14, "unpaired_electrons": 0}], "unpaired_electrons_tried_in_either_method": [0], "starts": {"HSE06": 2, "r²SCAN": 14}, "largest_force_ev_per_angstrom": 0.026, "relaxed_positions_of_atoms_that_moved_over_0.15_angstrom": {"Al1": [3.78, 4.03, 9.49], "Al7": [9.45, 10.08, 7.34], "Al11": [1.23, 1.24, 9.0], "Al13": [10.01, 10.35, 10.31], "Al14": [8.33, 5.47, 7.92], "Al18": [3.74, 9.02, 5.23], "Al20": [1.74, 10.86, 6.59], "O22": [9.49, 9.36, 5.57], "O25": [10.18, 8.47, 7.85], "O27": [8.88, 6.48, 6.6], "O30": [6.36, 7.25, 7.52], "O33": [0.62, 2.71, 8.24], "O34": [9.73, 4.37, 7.96], "O36": [2.59, 9.38, 6.67], "O50": [1.44, 7.91, 4.82], "O54": [0.53, 0.19, 7.76], "O56": [3.46, 5.02, 0.21], "O57": [2.49, 0.28, 9.72], "O62": [10.93, 1.35, 10.15], "O69": [2.5, 5.65, 3.74], "O70": [3.82, 2.42, 10.11], "O78": [3.11, 1.26, 7.25], "O88": [3.21, 4.99, 6.08], "O89": [0.57, 5.71, 5.53], "Zr99": [7.55, 5.83, 5.11], "Zr106": [0.67, 4.56, 7.3], "F111": [2.37, 4.38, 8.51]}}]}